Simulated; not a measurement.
{"formula": "Ga2S3", "space_group": "Cc", "property": "relaxed structure and ground state", "method": {"name": "BEEF-vdW", "program": "VASP 6.6.1", "in_general": "The crystal is relaxed with density functional theory in VASP, a plane-wave PAW code, using BEEF-vdW, a nonlocal van der Waals functional that was trained on molecules, solids and surfaces, with spin. DFT starts from a learned potential's guess (PET-MAD or PET-OMat) where that lies near the starting structure, and from the starting structure too where the guess goes far. A few collinear magnetic orders are tried wherever a moment survives, and the relaxation keeps the starting symmetry unless such an order lowers it. All this is at 0 K, for perfectly ordered crystals, without zero-point energy, spin–orbit coupling or a Hubbard U. VASP gives the energies, forces and stresses, and our own optimiser moves the atoms and the cell, with the stress corrected for the finite cutoff."}, "structure": {"cell": {"a": 11.473, "b": 6.57, "c": 7.168, "beta": 121.04}, "sites": [["Ga", "4a", 0, 0.0651, 0], ["Ga", "4a", 0.1595, 0.4016, 0.4899], ["S", "4a", 0.0314, 0.4115, 0.1072], ["S", "4a", 0.2004, 0.0909, 0.6352], ["S", "4a", 0.363, 0.4142, 0.1171]], "relaxed_in": "BEEF-vdW", "starting_structure": "a measured one from the Crystallography Open Database", "before_relaxation": {"space_group": "Cc", "cell": {"a": 11.107, "b": 6.395, "c": 7.021, "beta": 121.17}, "sites": [["Ga", "4a", 0, 0.0679, 0], ["Ga", "4a", 0.1581, 0.4023, 0.4905], ["S", "4a", 0.0262, 0.416, 0.1072], ["S", "4a", 0.2053, 0.0861, 0.6318], ["S", "4a", 0.3625, 0.4075, 0.1157]]}}, "values": {"volume_Å3_per_atom": 23.15, "density_g_per_cm3": 3.38, "formation_energy_eV_per_atom": -0.688, "band_gap_eV": 1.7, "least_direct_gap_eV": 1.7, "magnetic_order": "none"}, "measured": ["Measured at 294 K: a = 11.107 Å, b = 6.395 Å, c = 7.021 Å and β = 121.17° (Zeitschrift für Kristallographie - New Crystal Structures 216, 327, 2001; COD 8101056). The relaxed volume is 8.5% larger. In the measured cell, the relaxed fractional coordinates put every atom within 0.08 Å of its measured place."], "notes_on_the_results": {"notes": ["Relaxed Ga₂S₃: space group Cc, 10 atoms in the primitive cell, 23.15 Å³ per atom, 3.38 g/cm³", "Neighbours: Ga1 has 4 S at 2.23 to 2.37 Å [GaS₄ tetrahedron, angles 103 to 117°]. Ga2 has 4 S at 2.23 to 2.38 Å [GaS₄ tetrahedron, angles 106 to 115°]. S1 has 3 Ga (1 at 2.35, 1 at 2.37 and 1 at 2.38 Å). S2 has 2 Ga at 2.23 Å (107° apart). S3 has 3 Ga (1 at 2.35 and 2 at 2.36 Å). The shortest Ga–Ga distance is 3.59 Å.", "Formation energy: −0.688 eV per atom, from α-Ga (space group Cmce) and orthorhombic S₈ (space group Fddd).", "Magnetism: no moments survive from a start with parallel spins.", "Band gap (BEEF-vdW): 1.70 eV, direct, at Γ. The valence bands are as high at a point near k = (0, 0.2, 0), to within 0.01 eV. Here k is in the reciprocal axes of the conventional cell."]}, "run_times": {"this_calculation": ["VASP, BEEF-vdW single point, 2 runs (10 atoms): 71 s (100 k-points) and 80 s (3×3×3 k-mesh, spin-polarised, light settings) on 16 vCPUs (Intel Xeon).", "The learned potential PET-OMat, finite-difference Hessian to precondition DFT's relaxation (10 atoms): 9 s on 4 vCPUs (Intel Xeon).", "VASP, BEEF-vdW relaxation (10 atoms, 3×3×3 k-mesh, 4 steps): 2.0 min on 16 vCPUs (AMD EPYC).", "VASP, BEEF-vdW single point with band energies (10 atoms, 48 k-points, bands at 105 k-points): 1.8 min on 16 vCPUs (Intel Xeon).", "Together these used 1.7 vCPU-hours."]}}